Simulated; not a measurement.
{"formula": "Mn2TiGa", "space_group": "P4/mmm", "property": "Bader charges", "method": {"name": "r²SCAN, with Bader's analysis of the density", "program": "our DFT code", "known_error": "In our tests on over 100 crystals, our DFT code's and VASP's mean charges of an element differed by 0.01 e in the median, and by about 0.3 e at most, in perchlorates, where our DFT code's match a calculation with all the electrons."}, "notes": ["A Bader charge is not an oxidation state: in a salt it's usually smaller, and in an alloy it also counts how the atoms share the space.", "Our own script averages the atoms' charges, and gives any maximum of the density on a bond between two like atoms of a non-metal or metalloid to those atoms.", "Electrons between the atoms, as in an electride, count as an atom's unless the density has a maximum there.", "The remaining notes are on the crystal's structure and ground state.", "r²SCAN can give a metal moments that are too large, or that the real one lacks, and can choose the wrong order."], "structure": {"cell": {"a": 4.046, "c": 3.321}, "sites": [["Mn", "2e", 0, 0.5, 0.5], ["Ti", "1a", 0, 0, 0], ["Ga", "1c", 0.5, 0.5, 0]], "relaxed_in": "r²SCAN", "starting_structure": "a calculated one from the Open Quantum Materials Database"}, "values": {"mean_charges_e": {"Mn": -0.26, "Ti": 1.11, "Ga": -0.58}, "mean_basin_volumes_Å3": {"Mn": 14.1, "Ti": 10.4, "Ga": 15.8}}, "ground_state": {"method": "r²SCAN", "program": "our DFT code", "energy_above_hull_meV_per_atom": 10, "magnetic_order": "ferrimagnetic"}, "run_times": {"this_property": ["Our DFT code, r²SCAN single point with Bader charges (4 atoms, 3,744 k-points, spin-polarised): 71 s on 4 vCPUs (AMD EPYC)."]}}